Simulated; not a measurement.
{"material": "Sn(100) on Sn-ended CaSnO₃(010) (orthorhombic perovskite structure)", "family": "metal films on oxides and halides", "design": {"metal": "Sn(100)", "substrate": "CaSnO3(010):Sn"}, "interface": "Sn(100) on Sn-ended CaSnO₃(010) (orthorhombic perovskite structure)", "metal_structure": "β-tin", "model": "A clean film on a clean face, at 0 K. It is strained to a common cell with at least six of its atoms to a layer, and never to a smaller one or a multiple of that, even where the two lattices match, so it usually meets the face at many different sites. The work of adhesion is the work to part them, or twice the metal's surface energy if that is less. The contact angle follows from it by the Young–Dupré equation.", "method": "r²SCAN+rVV10 with PAW at 450 eV, in the DFT code. The learned potential PET-MAD searched for the face's reconstruction and the film's placing, and DFT relaxed the lowest that it found, with the ceramic's lower half held and the film's outer layers rigid. There is no dipole correction. Each material's crystal and surface energy, and an insulator's band edges, were calculated once beforehand, and aren't among this design's timed runs.", "check_against_measurements": {"summary": "The work of adhesion was compared with published wetting, mostly read at second hand (Harding 1970, Ogino 1973, Li 1992, Gladkikh 2015, and others). Nearly all is of liquid drops, whose works were divided by 0.78, the median ratio of the liquids' measured tensions to the calculated surface energies. On 46 pairs, changes were 0.73 J/m² off, against 0.84 for predicting none, but changes of substrate alone were no better than predicting none, and Fe, Co and Ni on silica came out about 1 J/m² too low. So the least change is supported only for a change of metal. A single contact angle, fitted to all pairs, does better, at 0.60. Pairs that reacted in the laboratory were left out, though some are allowed here, such as Ti on MgO. The angle was not scored, and the height and the barrier are unchecked. Three pairs that were found later, on Y₂O₃ and BaTiO₃, were missed by 0.4 to 0.6 J/m², and leave those figures nearly as they are. Only 16 of the listed crystals were compared, so the rest are unchecked, as are films of Sb, Bi and compounds.", "properties": {"work of adhesion": {"bar": "missed, with an error in a change of 0.73 J/m² where at most 0.45 was allowed, and 73% of signs right where 80% were needed", "least_change_taken_as_resolved": "0.8 J/m²"}}, "failed": {"a work of adhesion's change between two substrates": "an error in a change of 0.68 J/m², against a bar of 0.45 and 0.60 for predicting no change"}}, "warnings": ["This face's ending names its highest atoms, or an ionic crystal's highest cation, which needn't make up its whole outer plane."], "work_of_adhesion_J_per_m2": 1.06, "work_to_part_J_per_m2": 1.06, "work_to_part_before_sides_relax_J_per_m2": 1.6, "work_to_part_by_PET_MAD_J_per_m2": 0.84, "given_back_as_sides_relax_J_per_m2": {"film": 0.15, "ceramic": 0.39}, "contact_angle_degrees": 39, "metal_surface_energy_J_per_m2": 0.59, "ceramic_surface_energy_mean_of_both_faces_J_per_m2": 1.57, "first_layer_above_highest_ceramic_atom_angstrom": 2.14, "first_layer_to_nearest_ceramic_atom": {"Sn–Ca": {"least_angstrom": 4.43, "mean_angstrom": 4.89, "film_atoms": 10, "film_atoms_near_the_least": 4, "near_means_within_angstrom": 0.35}, "Sn–O": {"least_angstrom": 2.2, "mean_angstrom": 2.73, "film_atoms": 10, "film_atoms_near_the_least": 6, "near_means_within_angstrom": 0.35}, "Sn–Sn": {"least_angstrom": 2.93, "mean_angstrom": 3.16, "film_atoms": 10, "film_atoms_near_the_least": 6, "near_means_within_angstrom": 0.35}}, "in_the_top_angstrom_of_a_cell_of_the_bare_face": "4 O and 2 Sn", "area_angstrom2": 93.5, "film_principal_strains": [0.0455, -0.0335], "angle_as_laid_between_film_shortest_in_plane_bond_and_face_shortest_repeat_degrees": 73.8, "k_mesh": [5, 2, 1], "electron_barrier_with_HSE06_edges_eV": 1.13, "ceramic_HSE06_gap_on_its_mesh_eV": 4.28, "barrier_range_over_the_middle_atoms_eV": 0.18, "barrier_definition": "The bulk's HSE06 conduction edge, lined up on the electrostatic potential at the slab's middle atoms, less the slab's r²SCAN+rVV10 Fermi level. The range is the span of those atoms' line-ups. That span is between single sites of a thin, relaxed slab, and isn't the mean's error. In 173 test designs the innermost atoms alone moved the mean by at most about 0.25 eV.", "bulk_HSE06_and_r2SCAN_edges_seconds_on_16_CPUs": 194, "crystals": ["CaSnO₃ is indexed in Pnma, with a = 5.670 Å, b = 7.870 Å, c = 5.498 Å, as DFT relaxed it. It started from the Crystallography Open Database's entry 9015404, which PET-MAD relaxed first."], "structure_relaxed_by_PET_MAD": {"cell_angstrom": [[0.0, 5.67, 0.0], [-16.493, 0.0, 0.0], [0.0, 0.0, 36.514]], "elements": ["Ca", "Ca", "Ca", "Ca", "Ca", "Ca", "O", "O", "O", "O", "O", "O", "O", "O", "O", "O", "O", "O", "Sn", "Sn", "Sn", "Sn", "Sn", "Sn", "O", "O", "O", "O", "O", "O", "Ca", "Ca", "Ca", "Ca", "Ca", "Ca", "O", "O", "O", "O", "O", "O", "O", "O", "O", "O", "O", "O", "Sn", "Sn", "Sn", "Sn", "Sn", "Sn", "O", "O", "O", "O", "O", "O", "Ca", "Ca", "Ca", "Ca", "Ca", "Ca", "O", "O", "O", "O", "O", "O", "O", "O", "O", "O", "O", "O", "Sn", "Sn", "Sn", "Sn", "Sn", "Sn", "O", "O", "O", "O", "O", "O", "Ca", "Ca", "Ca", "Ca", "Ca", "Ca", "O", "O", "O", "O", "O", "O", "O", "O", "O", "O", "O", "O", "Sn", "Sn", "Sn", "Sn", "Sn", "Sn", "O", "O", "O", "O", "O", "O", "Sn", "Sn", "Sn", "Sn", "Sn", "Sn", "Sn", "Sn", "Sn", "Sn", "Sn", "Sn", "Sn", "Sn", "Sn", "Sn", "Sn", "Sn", "Sn", "Sn", "Sn", "Sn", "Sn", "Sn", "Sn", "Sn", "Sn", "Sn", "Sn", "Sn", "Sn", "Sn", "Sn", "Sn", "Sn", "Sn", "Sn", "Sn", "Sn", "Sn"], "positions_angstrom": [[-8.124, 0.36, 5.681], [-2.626, 0.36, 5.681], [-13.621, 0.36, 5.681], [-11.123, 3.195, 5.681], [-5.625, 3.195, 5.681], [-0.128, 3.195, 5.681], [-7.772, 2.606, 5.5], [-2.274, 2.606, 5.5], [-13.269, 2.606, 5.5], [-5.977, 5.441, 5.5], [-0.48, 5.441, 5.5], [-11.475, 5.441, 5.5], [-9.282, 4.588, 7.066], [-3.784, 4.588, 7.066], [-14.78, 4.588, 7.066], [-9.965, 1.754, 7.066], [-4.467, 1.754, 7.066], [-15.462, 1.754, 7.066], [-8.265, 2.85, 7.451], [-2.768, 2.85, 7.451], [-13.763, 2.85, 7.451], [-10.981, 0.015, 7.451], [-5.483, 0.015, 7.451], [-16.478, 0.015, 7.451], [-7.2, 1.109, 7.883], [-1.702, 1.109, 7.883], [-12.697, 1.109, 7.883], [-6.549, 3.944, 7.883], [-1.052, 3.944, 7.883], [-12.047, 3.944, 7.883], [-8.173, 5.36, 9.44], [-2.675, 5.36, 9.44], [-13.67, 5.36, 9.44], [-5.574, 2.525, 9.439], [-0.076, 2.525, 9.439], [-11.071, 2.525, 9.439], [-8.814, 3.057, 9.436], [-3.317, 3.057, 9.436], [-14.312, 3.057, 9.436], [-10.43, 0.222, 9.436], [-4.932, 0.222, 9.436], [-15.927, 0.222, 9.436], [-6.579, 3.97, 10.986], [-1.081, 3.97, 10.986], [-12.076, 3.97, 10.986], [-7.166, 1.135, 10.986], [-1.669, 1.135, 10.986], [-12.664, 1.135, 10.986], [-10.994, 5.67, 11.4], [-5.497, 5.67, 11.4], [-16.492, 5.67, 11.4], [-8.248, 2.834, 11.4], [-2.751, 2.834, 11.4], [-13.746, 2.834, 11.4], [-9.912, 1.697, 11.836], [-4.414, 1.697, 11.836], [-15.409, 1.697, 11.836], [-9.33, 4.532, 11.836], [-3.832, 4.532, 11.836], [-14.828, 4.532, 11.836], [-8.329, 0.302, 13.356], [-2.797, 0.298, 13.359], [-13.829, 0.303, 13.376], [-10.951, 3.133, 13.359], [-5.423, 3.136, 13.351], [-16.411, 3.138, 13.374], [-7.684, 2.625, 13.375], [-2.179, 2.628, 13.393], [-13.211, 2.63, 13.407], [-6.066, 5.459, 13.374], [-0.537, 5.463, 13.407], [-11.568, 5.46, 13.393], [-9.328, 4.564, 14.963], [-3.817, 4.548, 14.943], [-14.814, 4.564, 15.001], [-9.932, 1.71, 14.94], [-4.425, 1.73, 14.957], [-15.429, 1.728, 14.997], [-8.261, 2.84, 15.325], [-2.743, 2.846, 15.365], [-13.761, 2.848, 15.396], [-11.011, 0.01, 15.367], [-5.492, 0.005, 15.323], [0.01, 0.014, 15.395], [-7.15, 1.16, 15.757], [-1.654, 1.162, 15.801], [-12.661, 1.162, 15.819], [-6.602, 3.995, 15.756], [-1.093, 3.998, 15.821], [-12.098, 3.995, 15.805], [-8.209, 5.372, 17.228], [-2.623, 5.369, 17.305], [-13.651, 5.386, 17.374], [-5.551, 2.538, 17.224], [-0.111, 2.55, 17.377], [-11.129, 2.535, 17.315], [-8.883, 3.054, 17.305], [-3.345, 3.073, 17.393], [-14.338, 3.052, 17.434], [-10.418, 0.238, 17.394], [-4.865, 0.225, 17.3], [-15.918, 0.216, 17.436], [-6.613, 4.013, 18.691], [-1.206, 4.042, 18.826], [-12.123, 4.047, 18.803], [-7.142, 1.174, 18.694], [-1.64, 1.21, 18.802], [-12.56, 1.208, 18.827], [-10.97, 5.644, 19.362], [-5.548, 5.651, 19.175], [-16.569, 5.646, 19.376], [-8.203, 2.816, 19.185], [-2.794, 2.806, 19.361], [-13.688, 2.812, 19.373], [-9.852, 1.792, 19.883], [-4.675, 1.809, 19.708], [-15.507, 1.804, 19.897], [-9.088, 4.648, 19.702], [-3.914, 4.627, 19.895], [-14.748, 4.64, 19.897], [-8.135, 4.965, 21.655], [-11.367, 5.095, 22.198], [-14.475, 4.985, 22.009], [-17.676, 5.127, 22.16], [-20.816, 4.914, 22.039], [-9.445, 2.081, 22.028], [-12.588, 2.286, 22.162], [-15.78, 2.149, 22.01], [-18.894, 2.262, 22.196], [-22.135, 2.129, 21.66], [-6.311, 2.201, 25.07], [-9.626, 2.243, 25.2], [-12.982, 2.255, 25.083], [-16.208, 2.249, 25.227], [-19.521, 2.247, 25.094], [-7.467, 5.035, 25.088], [-10.745, 5.083, 25.093], [-14.064, 5.082, 25.234], [-17.288, 5.089, 25.083], [-20.639, 5.076, 25.209], [-8.137, 5.072, 28.08], [-11.436, 5.072, 28.08], [-14.734, 5.072, 28.08], [-18.033, 5.072, 28.08], [-21.332, 5.072, 28.08], [-8.962, 2.237, 28.08], [-12.261, 2.237, 28.08], [-15.559, 2.237, 28.08], [-18.858, 2.237, 28.08], [-22.156, 2.237, 28.08], [-6.488, 2.237, 31.014], [-9.787, 2.237, 31.014], [-13.085, 2.237, 31.014], [-16.384, 2.237, 31.014], [-19.682, 2.237, 31.014], [-7.313, 5.072, 31.014], [-10.611, 5.072, 31.014], [-13.91, 5.072, 31.014], [-17.208, 5.072, 31.014], [-20.507, 5.072, 31.014]]}, "structure_relaxed_by_DFT": {"cell_angstrom": [[0.0, 5.67, 0.0], [-16.493, 0.0, 0.0], [0.0, 0.0, 36.514]], "elements": ["Ca", "Ca", "Ca", "Ca", "Ca", "Ca", "O", "O", "O", "O", "O", "O", "O", "O", "O", "O", "O", "O", "Sn", "Sn", "Sn", "Sn", "Sn", "Sn", "O", "O", "O", "O", "O", "O", "Ca", "Ca", "Ca", "Ca", "Ca", "Ca", "O", "O", "O", "O", "O", "O", "O", "O", "O", "O", "O", "O", "Sn", "Sn", "Sn", "Sn", "Sn", "Sn", "O", "O", "O", "O", "O", "O", "Ca", "Ca", "Ca", "Ca", "Ca", "Ca", "O", "O", "O", "O", "O", "O", "O", "O", "O", "O", "O", "O", "Sn", "Sn", "Sn", "Sn", "Sn", "Sn", "O", "O", "O", "O", "O", "O", "Ca", "Ca", "Ca", "Ca", "Ca", "Ca", "O", "O", "O", "O", "O", "O", "O", "O", "O", "O", "O", "O", "Sn", "Sn", "Sn", "Sn", "Sn", "Sn", "O", "O", "O", "O", "O", "O", "Sn", "Sn", "Sn", "Sn", "Sn", "Sn", "Sn", "Sn", "Sn", "Sn", "Sn", "Sn", "Sn", "Sn", "Sn", "Sn", "Sn", "Sn", "Sn", "Sn", "Sn", "Sn", "Sn", "Sn", "Sn", "Sn", "Sn", "Sn", "Sn", "Sn", "Sn", "Sn", "Sn", "Sn", "Sn", "Sn", "Sn", "Sn", "Sn", "Sn"], "positions_angstrom": [[-8.124, 0.36, 5.681], [-2.626, 0.36, 5.681], [-13.621, 0.36, 5.681], [-11.123, 3.195, 5.681], [-5.625, 3.195, 5.681], [-0.128, 3.195, 5.681], [-7.772, 2.606, 5.5], [-2.274, 2.606, 5.5], [-13.269, 2.606, 5.5], [-5.977, 5.441, 5.5], [-0.48, 5.441, 5.5], [-11.475, 5.441, 5.5], [-9.282, 4.588, 7.066], [-3.784, 4.588, 7.066], [-14.78, 4.588, 7.066], [-9.965, 1.754, 7.066], [-4.467, 1.754, 7.066], [-15.462, 1.754, 7.066], [-8.265, 2.85, 7.451], [-2.768, 2.85, 7.451], [-13.763, 2.85, 7.451], [-10.981, 0.015, 7.451], [-5.483, 0.015, 7.451], [-16.478, 0.015, 7.451], [-7.2, 1.109, 7.883], [-1.702, 1.109, 7.883], [-12.697, 1.109, 7.883], [-6.549, 3.944, 7.883], [-1.052, 3.944, 7.883], [-12.047, 3.944, 7.883], [-8.173, 5.36, 9.44], [-2.675, 5.36, 9.44], [-13.67, 5.36, 9.44], [-5.574, 2.525, 9.439], [-0.076, 2.525, 9.439], [-11.071, 2.525, 9.439], [-8.814, 3.057, 9.436], [-3.317, 3.057, 9.436], [-14.312, 3.057, 9.436], [-10.43, 0.222, 9.436], [-4.932, 0.222, 9.436], [-15.927, 0.222, 9.436], [-6.579, 3.97, 10.986], [-1.081, 3.97, 10.986], [-12.076, 3.97, 10.986], [-7.166, 1.135, 10.986], [-1.669, 1.135, 10.986], [-12.664, 1.135, 10.986], [-10.994, 5.67, 11.4], [-5.497, 5.67, 11.4], [-16.492, 5.67, 11.4], [-8.248, 2.834, 11.4], [-2.751, 2.834, 11.4], [-13.746, 2.834, 11.4], [-9.912, 1.697, 11.836], [-4.414, 1.697, 11.836], [-15.409, 1.697, 11.836], [-9.33, 4.532, 11.836], [-3.832, 4.532, 11.836], [-14.828, 4.532, 11.836], [-8.328, 0.306, 13.36], [-2.796, 0.304, 13.365], [-13.831, 0.31, 13.382], [-10.95, 3.139, 13.365], [-5.419, 3.141, 13.359], [-16.408, 3.145, 13.382], [-7.677, 2.617, 13.36], [-2.172, 2.621, 13.377], [-13.206, 2.624, 13.392], [-6.07, 5.452, 13.358], [-0.54, 5.459, 13.392], [-11.574, 5.456, 13.377], [-9.335, 4.546, 14.92], [-3.826, 4.528, 14.898], [-14.822, 4.547, 14.964], [-9.922, 1.693, 14.9], [-4.413, 1.711, 14.919], [-15.418, 1.711, 14.964], [-8.258, 2.833, 15.308], [-2.742, 2.84, 15.349], [-13.76, 2.843, 15.384], [-11.007, 0.005, 15.35], [-5.49, -0.002, 15.307], [0.011, 0.008, 15.383], [-7.155, 1.144, 15.724], [-1.661, 1.142, 15.767], [-12.667, 1.146, 15.787], [-6.594, 3.98, 15.724], [-1.082, 3.981, 15.786], [-12.088, 3.978, 15.768], [-8.198, 5.36, 17.223], [-2.628, 5.361, 17.301], [-13.65, 5.378, 17.372], [-5.552, 2.526, 17.223], [-0.101, 2.543, 17.372], [-11.121, 2.526, 17.303], [-8.878, 3.05, 17.263], [-3.341, 3.074, 17.341], [-14.33, 3.052, 17.396], [-10.409, 0.238, 17.342], [-4.87, 0.215, 17.26], [-15.914, 0.216, 17.396], [-6.616, 4.015, 18.66], [-1.198, 4.044, 18.78], [-12.116, 4.049, 18.753], [-7.135, 1.178, 18.659], [-1.637, 1.214, 18.753], [-12.554, 1.209, 18.78], [-10.96, 5.639, 19.321], [-5.541, 5.65, 19.146], [-16.563, 5.648, 19.347], [-8.208, 2.813, 19.149], [-2.793, 2.805, 19.321], [-13.682, 2.812, 19.348], [-9.868, 1.794, 19.802], [-4.656, 1.82, 19.615], [-15.515, 1.818, 19.83], [-9.097, 4.653, 19.619], [-3.885, 4.629, 19.802], [-14.734, 4.653, 19.833], [-8.2, 4.954, 21.645], [-11.412, 5.118, 22.172], [-14.524, 5.038, 21.986], [-17.736, 5.16, 22.113], [-20.845, 4.916, 21.969], [-9.414, 2.08, 21.971], [-12.523, 2.323, 22.114], [-15.731, 2.203, 21.984], [-18.849, 2.283, 22.174], [-22.064, 2.125, 21.638], [-6.339, 2.16, 24.904], [-9.608, 2.231, 25.063], [-13.072, 2.247, 24.977], [-16.202, 2.238, 25.096], [-19.592, 2.238, 24.984], [-7.444, 4.996, 24.916], [-10.68, 5.072, 24.985], [-14.074, 5.073, 25.097], [-17.202, 5.083, 24.978], [-20.666, 5.068, 25.061], [-8.13, 5.068, 27.958], [-11.429, 5.068, 27.958], [-14.727, 5.068, 27.958], [-18.026, 5.068, 27.958], [-21.324, 5.068, 27.958], [-8.955, 2.233, 27.958], [-12.253, 2.233, 27.958], [-15.552, 2.233, 27.958], [-18.85, 2.233, 27.958], [-22.149, 2.233, 27.958], [-6.481, 2.233, 30.892], [-9.78, 2.233, 30.892], [-13.078, 2.233, 30.892], [-16.377, 2.233, 30.892], [-19.675, 2.233, 30.892], [-7.306, 5.068, 30.892], [-10.604, 5.068, 30.892], [-13.903, 5.068, 30.892], [-17.201, 5.068, 30.892], [-20.5, 5.068, 30.892]]}, "run_times": ["search of a film's placings with PET-MAD (160 atoms): 126 s on 16 vCPUs (AMD EPYC).", "r²SCAN+rVV10 relaxation of a slab, 5 runs (40 to 160 atoms): 66 to 792 s each on 16 vCPUs (AMD EPYC, Intel Xeon).", "r²SCAN+rVV10 levels of a slab (160 atoms): 170 s on 16 vCPUs (AMD EPYC)."]}